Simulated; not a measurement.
{"defect": "interstitial H", "place": "6.3 Å into the amorphous Al₂O₃ from interface 1, the upper (001) face of Si under Al₂O₃", "stack": "Al₂O₃ on Si(001)", "series": ["interstitial H in a stack of Al₂O₃ on Si(001), by its depth at interface 1, the upper (001) face of Si under Al₂O₃"], "model": "The clean cell has 255 atoms and is 10.9 × 10.9 Å in the plane. It repeats 17 Å of Si and 15 Å of amorphous Al₂O₃, with no vacuum. The cell is a periodic stack of 17 Å of Si(001), at its own r²SCAN lattice in the plane, and 15 Å of amorphous Al₂O₃, of about 3.2 g/cm³. The channel's two faces have 24 Si–O and 4 Si–H bonds, and 2 Si–Si between their own atoms. The film has just enough oxygen to close every shell. The learned potentials NEP89 and PET-MAD melted the film and cooled it over about 110 ps, with restraints that kept the faces' chosen bonds, the layers and a small dipole, and kept it from crystallising. It was chosen from several such quenches for a clean gap and a weak field in the channel, in r²SCAN. r²SCAN made and undid 12 defects in it, to let it settle, and relaxed its atoms and its period. A real interface has many local structures, and this is only one model. The disorder of so small a cell leaves a built-in field of about 0.7 V/nm in the film, in HSE06, which shifts its levels with depth.", "method": "Plane-wave PAW DFT in our DFT code, with waves that fade out about a cutoff of 510 eV and end at 561, the one k-point (¼, ¼, ¼) and 0.01 eV of Gaussian smearing. The meta-GGA r²SCAN and the screened hybrid HSE06 each relaxed all the atoms, at a fixed lattice. The learned potential PET-MAD, which knows no charge, relaxed 70 starts near this site and proposed 32 forms. Rough neutral single points, and then the relaxed states' orbitals, suggested which charges could be stable with the Fermi level between about -1.6 and 2.7 eV on HSE06's scale below. No charge past ±4 was tried, nor past ±2 in a cell that differs from the clean one only by an O atom or an added H. r²SCAN relaxed the likeliest forms, and some that were built by rule, with the charge +1, 0 or −1. In each charge that it held, it also relaxed any new form among the lowest two that another learned potential found from those forms and 32 or more distortions. That search had two rounds, whose starts and forms are counted together, repeats included. The second had more and other distortions, and handed up to twice as many forms to r²SCAN. HSE06 relaxed the lowest of them and further starts, with the charge +1 or −1. Each charge's lowest state was then solved again, in every functional, with a free spin and a search for lower electronic states. A charge counts only if it stays at the defect. Its periodic images are removed by this study's own solution of Komsa and Pasquarello's model, with a Gaussian charge and a fitted dipole between layers of calculated permittivity, lined up at the far atoms. As a check, HSE06 relaxed each state again in a cell of twice the area, without that search. A layer's band edges are calculated apart, in the same functional on a k-mesh, and lined up by the potential at its inner atoms. They are the bulk material's, and lack a thin layer's confinement, though a monolayer's are those of the lone sheet. A crystal's have r²SCAN's shift from spin–orbit coupling, which nothing else has, and a glass's lie in the tails of its bands. No energy has vibrations or temperature.", "known_errors": "Against 10 measured levels of dangling bonds at Si and SiC under SiO₂, HSE06 was 0.58 eV off on average (28% of the gap). That failed our check, as it did no better between like cases than predicting no change. On Si its +1/0 levels were on average 0.31 eV too low (28%), and its 0/−1 levels 0.13 eV too high (12%). On SiC those of a C adatom over a second-layer C, which may not be the measured centre, were 2.01 eV too high (62%). Against 46 measured levels of main-group defects in bulk crystals, placed in the middle of such stacks' channels, HSE06 gave a value for 43, and was 0.13 eV off on average (7% of the gap). That missed our marks, but beat predicting no change between like cases. Against 24 measured levels of transition metals placed likewise, HSE06 was 0.18 eV off on average (13% of the gap). That passed our check. Against 9 measured levels in insulators, which are less surely assigned, HSE06 gave a value for 7, and was 0.54 eV off on average (8% of the insulator's calculated gap), mostly too low. That missed our marks, but beat predicting no change between like cases. Against 36 measured valence offsets at insulators, HSE06 was 0.73 eV off on average (36% of their size), mostly too low. That missed our marks, but beat predicting no change between like cases. HSE06's isotropic hyperfine couplings were a median of 22% from 9 measured ones. That missed our marks, but beat predicting no change between like cases. This stack's HSE06 barrier for holes from Si into amorphous Al₂O₃, as a mean over its interfaces, is 0.44 eV (14%) under the median of 4 laboratories' measurements, which span 0.8 eV. This stack's HSE06 barrier for electrons from the valence edge of Si into amorphous Al₂O₃, as a mean over its interfaces, is 0.74 eV (22%) under the median of 2 laboratories' measurements. A 4×4 k-mesh moved r²SCAN's formation energies of seven defects by up to 0.03 eV (about 1%) in a stack on Si that is 12 Å wide, and a Si vacancy's by 0.18 eV (about 5%) in one of 11 Å. The search for forms had one round unless the method says two, and it can miss a lower one, above all in a glass. After one round, a harder search put some charge over 0.1 eV lower in r²SCAN in 18 of 70 random defects, by 0.55 eV on average (19% of those formation energies) and up to 1.3. After two, a third round did so in 8 of 50 others, by 0.47 eV on average (23% of those formation energies) and up to 1.0. A state with fewer than two unpaired electrons had our DFT code's light search for lower electronic states, and its standard one lowered none of 180 such states. In 139 defects, VASP's r²SCAN levels on the same structures differed by 0.02 eV on average (0.8% of the first layer's HSE06 gap).", "notes": ["In HSE06's charge +1 the stack has rebonded well beyond the defect, and an atom over 5 Å away has moved by over 1 Å. Its energy and levels include that rearrangement.", "A cell of twice the area moves HSE06's energy of charge +1 by +0.19 eV, so the values aren't converged to better than that.", "The defect may have further levels in its own layer's wider gap, since a charge whose orbital lies in the bands of Si can't be kept on it here.", "In charge −1 it lies 5.6 Å into the amorphous Al₂O₃ from interface 2, the lower (001) face of Si under Al₂O₃.", "At a level outside the gap of Si, one of the two charges would in time give its carrier to those bands. It stays at the defect here, since this thin cell's gap is wider or its own atoms hold it."], "conventions": "Edges, levels and orbitals count from each functional's own valence edge of Si, where that layer comes nearest to the defect. A formation energy has the Fermi level there, and exchanges atoms with H₂ molecules. Atoms keep their numbers in the clean stack. The near atoms' places count from the defect's centre, with z across the layers. Each is at its periodic image nearest that, so a bond may cross the cell's edge. An IAO charge is an atom's charge in our DFT code's intrinsic atomic orbitals. A distortion includes any shift of whole layers against each other, which so small a cell can exaggerate.", "band_edges_eV": {"HSE06": {"Si": {"valence": 0.0, "conduction": 1.13}, "amorphous Al₂O₃": {"valence": -2.69, "conduction": 2.75}}, "HISS": {"Si": {"valence": 0.0, "conduction": 1.41}, "amorphous Al₂O₃": {"valence": -3.13, "conduction": 3.38}}, "TASK": {"Si": {"valence": 0.0, "conduction": 1.0}, "amorphous Al₂O₃": {"valence": -2.36, "conduction": 3.76}}, "r²SCAN": {"Si": {"valence": 0.0, "conduction": 0.76}, "amorphous Al₂O₃": {"valence": -2.11, "conduction": 2.27}}, "G₀W₀ from HSE06, in the bulk crystal, on HSE06's scale, with no like correction to the defect's levels": {"known_error": "G₀W₀'s edges aren't shown to be better than the hybrids'. It has no vertex terms or vibrations, its gap of Si is 1.41 eV, or 26% over the 1.12 measured at room temperature, and a start from r²SCAN made seven crystals' gaps 6 to 15% narrower.", "Si": {"valence": -0.55, "conduction": 0.86}}}, "lowest held charges as the Fermi level rises through the gap of Si": {"HSE06": ["+1"], "HISS": ["+1"], "TASK": ["+1", "−1"], "r²SCAN": ["+1"]}, "charge_transition_levels": [{"charges": "+1/−1", "eV": {"HSE06": 1.17, "HISS": 1.41, "TASK": 0.83, "r²SCAN": 0.86}, "against Si": {"over the conduction edge": ["HSE06", "HISS", "r²SCAN"], "in the gap": ["TASK"]}, "in_HSE06": {"both_charges_can_be_the_lowest": true, "mass_weighted_distortion_angstrom_root_u": 17.9, "that without the shift of the whole Si against the rest": 16.1, "note": "The two charges differ in their bonds, so the distortion and any relaxation energy include that rebonding, which may have a barrier.", "from the edges of Si, eV": {"over_valence": 1.17, "under_conduction": -0.04}, "from the edges of amorphous Al₂O₃, eV": {"over_valence": 3.86, "under_conduction": 1.58}, "eV in a cell of twice the area": 1.06}}], "charge_states": [{"charge": "+1", "formation_energy_eV": {"HSE06": -0.77, "HISS": -1.04, "r²SCAN": -0.45}, "in_HSE06": {"net_spin_moment_mu_B": 0, "atoms": [{"atom": "H256", "bonds_angstrom": {"O243": 1.006}, "iao_charge": 0.38}, {"atom": "Al132", "bonds_angstrom": {"O236": 1.82, "O201": 1.835, "O164": 1.855, "O178": 1.877, "O198": 1.943}, "iao_charge": 1.3, "iao_charge_in_the_clean_stack": 1.29}, {"atom": "O186", "bonds_angstrom": {"Al212": 1.76, "Al174": 1.777, "Al168": 2.14}, "bond_angles_degrees": [88.3, 115.7, 152.8], "iao_charge": -0.91, "iao_charge_in_the_clean_stack": -0.9}, {"atom": "O152", "bonds_angstrom": {"Al145": 1.746, "Al162": 1.809, "Al172": 1.848}, "bond_angles_degrees": [94.0, 112.9, 139.4], "iao_charge": -0.91, "iao_charge_in_the_clean_stack": -0.87}, {"atom": "Al253", "bonds_angstrom": {"O247": 1.745, "O165": 1.807, "O147": 1.826, "O116": 1.913}, "bond_angles_degrees": [89.0, 100.5, 112.4, 115.3, 119.8, 120.5], "iao_charge": 1.39, "iao_charge_in_the_clean_stack": 1.37}, {"atom": "Al161", "bonds_angstrom": {"O113": 1.751, "O183": 1.787, "O144": 1.796, "O196": 1.817}, "bond_angles_degrees": [94.6, 99.8, 109.9, 114.1, 117.4, 118.6], "iao_charge": 1.36, "iao_charge_in_the_clean_stack": 1.32}, {"atom": "O242", "bonds_angstrom": {"Al224": 1.778, "Al220": 1.845, "Al130": 2.043}, "bond_angles_degrees": [89.1, 129.4, 139.6], "iao_charge": -0.88, "iao_charge_in_the_clean_stack": -0.87}, {"atom": "O173", "bonds_angstrom": {"Al220": 1.763, "Al157": 1.873, "Al254": 1.916}, "bond_angles_degrees": [91.2, 129.3, 131.9], "iao_charge": -0.89, "iao_charge_in_the_clean_stack": -0.9}], "new_bonds_angstrom": {"O116–Al253": 1.91, "O131–Al148": 2.08, "O173–Al254": 1.92, "Al224–O233": 1.92, "O243–H256": 1.01}, "broken_bonds_angstrom": {"Al132–O186": 2.71, "O152–Al253": 2.93, "Al161–O242": 3.05, "O173–Al224": 3.56, "Al175–O251": 2.69, "Al224–O243": 3.15, "O227–Al253": 3.2}, "largest_move_of_a_host_atom_angstrom": {"within 5 Å": 0.95, "beyond": 1.08}, "included_correction_for_periodic_images_eV": 0.01, "near_atoms_angstrom": {"H256": [0.0, 0.0, 0.0], "O243": [-0.63, -0.25, 0.74], "O242": [0.81, 0.51, -1.14], "Al192": [-1.39, 1.18, 1.39], "Al220": [2.35, -0.15, -0.36], "Al224": [-0.23, -0.22, -2.39], "O204": [2.02, 1.19, 0.86], "O173": [1.78, -1.75, 0.12], "Al241": [-0.88, -1.73, 1.63], "O141": [-0.56, 2.43, 0.59], "Al130": [1.24, 2.34, -0.35], "O149": [-1.97, -0.2, -1.85], "O166": [-0.23, -2.17, -2.14], "Al157": [0.73, -3.02, -0.77], "O232": [-0.36, -3.12, 0.71], "O193": [-0.21, -1.13, 3.15], "O228": [-3.1, 0.89, 0.97], "O183": [0.88, -0.55, -3.75], "O196": [3.1, -0.17, -2.35], "Al174": [-3.43, -1.19, -1.55], "O236": [4.13, -0.06, -0.06], "Al212": [-3.92, 1.54, -0.42], "Al254": [2.71, -3.13, 1.08], "Al172": [-1.35, -0.24, 4.25], "Al161": [2.29, 0.55, -3.81], "Al162": [-3.79, -0.05, 2.43], "O178": [-4.0, -2.09, -0.18], "O186": [-4.5, 0.22, -1.43], "O144": [1.87, 2.29, -3.75], "Al168": [4.46, 1.16, -1.43], "O152": [-3.19, -0.34, 4.11], "Al132": [5.13, -1.56, 0.17], "O164": [4.67, -2.29, -1.47], "O201": [4.44, -3.17, 0.73], "O198": [-5.03, -1.25, 1.94], "O113": [2.91, 0.14, -5.4], "Al145": [-3.35, -1.52, 5.39], "O165": [-2.79, 2.18, 5.51], "Al253": [-4.28, 1.42, 6.19], "O147": [-4.39, -0.39, 6.38], "O247": [5.38, 2.27, 5.29], "O116": [-4.39, 1.6, 8.09]}}, "change of HSE06's formation energy in a cell of twice the area, eV": 0.19, "higher_forms_without_the_electronic_search": {"r²SCAN": [{"eV_higher": 0.57, "net_spin_moment_mu_B": 0, "new_bonds_angstrom": {"O116–Al253": 1.91, "O243–H256": 0.99}, "broken_bonds_angstrom": {"Al132–O186": 2.46, "O152–Al253": 2.96, "Al224–O243": 2.66}}, {"eV_higher": 0.78, "net_spin_moment_mu_B": 0, "new_bonds_angstrom": {"Al168–O186": 2.05, "O173–H256": 1.06, "Al224–O233": 2.0}, "broken_bonds_angstrom": {"Al132–O186": 2.65, "Al161–O242": 2.74, "O173–Al224": 3.08, "Al224–O243": 3.02}}, {"eV_higher": 0.99, "net_spin_moment_mu_B": 0, "new_bonds_angstrom": {"O243–H256": 1.0}, "broken_bonds_angstrom": {"Al224–O243": 2.66}}, {"eV_higher": 1.09, "net_spin_moment_mu_B": 0, "new_bonds_angstrom": {"O204–H256": 0.98}}, {"eV_higher": 1.62, "net_spin_moment_mu_B": 0, "new_bonds_angstrom": {"O164–Al220": 1.87, "O204–H256": 0.97}, "broken_bonds_angstrom": {"Al168–O196": 2.49, "O204–Al220": 3.01, "Al220–O242": 2.71}}]}}, {"charge": "−1", "formation_energy_eV": {"HSE06": 1.56, "HISS": 1.78, "r²SCAN": 1.26}, "in_HSE06": {"net_spin_moment_mu_B": 0, "atoms": [{"atom": "H256", "bonds_angstrom": {"Al252": 1.715, "Al210": 1.757}, "bond_angles_degrees": [95.9], "iao_charge": -0.25}, {"atom": "O117", "bonds_angstrom": {"Si1": 1.657, "Si6": 1.687}, "bond_angles_degrees": [138.6], "iao_charge": -0.87, "iao_charge_in_the_clean_stack": -0.84}, {"atom": "Al182", "bonds_angstrom": {"O142": 1.751, "O147": 1.791, "O207": 1.858, "O119": 1.88}, "bond_angles_degrees": [88.0, 99.7, 102.1, 102.8, 107.0, 148.1], "iao_charge": 1.36, "iao_charge_in_the_clean_stack": 1.35}], "new_bonds_angstrom": {"Al210–H256": 1.76, "Al252–H256": 1.71}, "broken_bonds_angstrom": {"O117–Al182": 2.44}, "largest_move_of_a_host_atom_angstrom": {"within 5 Å": 0.43, "beyond": 0.32}, "included_correction_for_periodic_images_eV": 0.07, "near_atoms_angstrom": {"O243": [-0.63, -0.41, 0.38], "Al224": [-0.09, -0.65, -1.52], "Al192": [-1.17, 1.06, 1.13], "O242": [0.99, 0.9, -1.54], "O173": [1.43, -1.49, -0.7], "Al241": [-0.79, -1.71, 1.53], "Al220": [2.39, -0.04, -0.61], "O141": [-0.45, 2.41, 0.38], "O204": [2.05, 1.22, 0.7], "O149": [-1.81, -0.12, -1.95], "Al130": [1.29, 2.41, -0.49], "O166": [-0.7, -2.42, -1.69], "O193": [-0.01, -1.09, 3.0], "O228": [-2.95, 1.01, 0.88], "Al157": [0.73, -3.11, -0.68], "O232": [-0.22, -3.2, 0.88], "H256": [2.75, -0.63, 2.85], "Al210": [1.55, -1.68, 3.59], "Al252": [3.51, -0.17, 4.32], "O207": [4.64, -1.57, 4.64], "O142": [3.97, 0.39, 6.04], "O147": [-4.27, -0.37, 6.19], "Al182": [4.96, -1.01, 6.38], "O117": [3.65, -1.1, 8.44], "Si6": [2.37, -0.16, 9.01], "O119": [5.24, -2.55, 7.42], "Si1": [4.68, -2.27, 8.99]}}, "change of HSE06's formation energy in a cell of twice the area, eV": -0.03, "higher_forms_without_the_electronic_search": {"r²SCAN": [{"eV_higher": 0.27, "net_spin_moment_mu_B": 0, "new_bonds_angstrom": {"Al210–H256": 1.92, "Al220–H256": 1.66}, "broken_bonds_angstrom": {"O196–Al220": 2.99, "Al220–O242": 2.78}}, {"eV_higher": 0.32, "net_spin_moment_mu_B": 0, "new_bonds_angstrom": {"Al132–H256": 1.77, "Al254–H256": 1.7}, "broken_bonds_angstrom": {"Al132–O186": 2.96}}, {"eV_higher": 0.38, "net_spin_moment_mu_B": 0, "new_bonds_angstrom": {"Al220–H256": 1.66, "Al254–H256": 1.79}, "broken_bonds_angstrom": {"Al132–O201": 2.41, "Al220–O242": 2.74}}, {"eV_higher": 1.1, "net_spin_moment_mu_B": 0, "new_bonds_angstrom": {"Al192–H256": 1.65, "O227–Al253": 2.01}, "broken_bonds_angstrom": {"Al132–O201": 2.43, "Al192–O228": 3.0}}]}}], "charges_tried_and_not_held": {"r²SCAN": {"0": "an electron lay in the stack's own empty states, wholly or in part"}}, "agreement_of_the_functionals": {"formation_energies_of_one_sign": "2 of 2"}, "run_times": ["r²SCAN relaxation in our DFT code, 26 runs (255 to 256 atoms): 63 to 558 s each on 16 vCPUs (AMD EPYC, AMD EPYC 9755, Intel Xeon, Intel Xeon 6975P-C, Intel Xeon Platinum 8488C).", "search of the defect's forms with the learned potential PET-MAD, 2 runs (256 atoms): 378 to 543 s each on 16 vCPUs (AMD EPYC).", "r²SCAN single point with a search for lower states in our DFT code, 4 runs (255 to 256 atoms): 123 to 211 s each on 16 vCPUs (AMD EPYC, AMD EPYC 9755, Intel Xeon).", "r²SCAN rough single points on the proposed forms in our DFT code, 5 runs (256 atoms): 69 to 261 s each on 16 vCPUs (AMD EPYC, Intel Xeon, Intel Xeon Platinum 8488C).", "relaxations with a learned potential, and not DFT, 4 runs (256 atoms): 13 to 26 s each on one shared H100.", "HSE06 relaxation in our DFT code, 3 runs (255 to 256 atoms): 286 to 626 s each on 16 vCPUs (AMD EPYC, Intel Xeon).", "HSE06 single point with a search for lower states in our DFT code, 3 runs (255 to 256 atoms): 433 to 1,268 s each on 32 vCPUs (AMD EPYC, Intel Xeon).", "HISS single point with a search for lower states in our DFT code, 2 runs (256 atoms): 47 to 49 s each on one H100.", "HISS single point with a search for lower states in our DFT code (255 atoms): 512 s on 32 vCPUs (AMD EPYC).", "TASK single point with a search for lower states in our DFT code, 2 runs (256 atoms): 11 s each on one H100.", "TASK single point with a search for lower states in our DFT code (255 atoms): 87 s on 16 vCPUs (AMD EPYC).", "r²SCAN relaxation in our DFT code (255 atoms): 12 s on one H100.", "HSE06 relaxation in our DFT code (510 atoms): 31 s on one H200.", "HSE06 relaxation in our DFT code, 2 runs (511 atoms): 37 to 44 s each on one H100."]}